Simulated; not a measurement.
{"formula": "SrAuZn2Ga", "space_group": "I4mm", "property": "electron–phonon coupling and superconductivity", "method": {"name": "An attempt at harmonic phonons and their coupling to the electrons by linear response in r²SCAN, without spin–orbit coupling, and then at the isotropic Eliashberg equations, with an assumed μ* of 0.13, the conventional value (arXiv:cond-mat/9604124), which we take at the phonons' root mean square energy", "program": "dft", "known_error": "In our tests, several metals that have been made had an imaginary phonon in PBEsol, and of the 48 that didn't, three had one in r²SCAN."}, "notes": ["The DFT code relaxed the crystal again in r²SCAN, where its volume is the same. Linear response gave its harmonic phonons and their coupling to the electrons, on a mesh that stands for a supercell 12 Å wide. The electrons' smearing of 0.4 eV, with which the phonons were calculated, can hide a weak charge-density wave. For the sums over the Fermi surface, the phonons and their coupling were interpolated onto a much denser mesh.", "Spin–orbit coupling is left out, which may matter with Au."], "caution": "Some of these results are doubtful; see the notes after them.", "structure": {"cell": {"a": 4.412, "c": 10.637}, "sites": [["Sr", "2a", 0, 0, 0], ["Au", "2a", 0, 0, 0.3829], ["Zn", "4b", 0, 0.5, 0.2462], ["Ga", "2a", 0, 0, 0.6252]], "relaxed_in": "r²SCAN", "starting_structure": "a calculated one from the Open Quantum Materials Database"}, "values": {"electron_phonon_coupling_lambda": null, "superconducting_temperature_K": null}, "ground_state": {"method": "r²SCAN", "program": "dft", "energy_above_hull_meV_per_atom": 10, "magnetic_order": "none"}, "notes_on_the_results": {"notes": ["No value is given. Its phonons are real at the calculated wavevectors but come out imaginary between them, as they do in a crystal that is nearly unstable, or on a mesh that is too coarse. One such is 2.0i meV, which may be a real instability or the interpolation's fault. There were 3 runs, in which the phonons' mesh, the k-points and the Fermi surface's mesh stood for supercells of the following widths. At 12, 37 and 100 Å, some phonons came out imaginary between the calculated wavevectors, and λ was 0.63. At 16, 33 and 98 Å, some phonons came out imaginary between the calculated wavevectors. At 22, 44 and 132 Å, the same happened. No larger mesh was tried, by our limits on a calculation's memory and time. The last run that gave numbers is the one at 12, 37 and 100 Å.", "The run's numbers follow all the same. They may be far off.", "Coupling: λ = 0.63, with 0.44 states per eV per atom at r²SCAN's Fermi level. The phonons that couple have a logarithmic mean of 7.0 meV and a root mean square of 11.3 meV, so λ⟨ω²⟩ = 80 meV². That product goes inversely as the mass of the atoms that move, so it weighs light atoms most, and compares the strength of scattering only between crystals of like masses. The highest phonon is 24.9 meV.", "Phonons under 7.1 meV give half of λ. By wavevector, the 40% of the zone that couples most strongly gives half. The three lowest of the 15 branches give 54%. By the atoms that move, Sr gives 0.09, Au gives 0.21, Zn gives 0.21 and Ga gives 0.11.", "Transition: the isotropic Eliashberg equations give 1.3 K with an assumed repulsion of μ* = 0.13 at the phonons' root mean square energy, 1.8 K with 0.10 and 0.81 K with 0.16. McMillan's formula gives 1.5 K, and Allen and Dynes's 1.6 K.", "The anisotropic equations, which let the gap vary over the Fermi surface as it can in a clean crystal, and follow the density of states away from the Fermi level, give 1.3 K. At a quarter of that temperature, the middle 90% of the states at the Fermi level have gaps of 0.18 to 0.23 meV, a spread of 27% of their mean.", "The coupling makes the electrons 1 + λ = 1.63 times as heavy, and with that their heat capacity over the temperature is γ = 8.40 mJ/(mol K²) per formula unit. The bands alone give a plasma energy of E = 5.5 eV and a Fermi speed of v = 0.74 × 10⁶ m/s, in the mean over directions. Without defects, the London penetration depth is then ħc√(1 + λ)/E = 46 nm. Mitrović's fit gives a superconducting gap of Δ = 0.194 meV for the isotropic transition, and so a coherence length of ħv/(πΔ(1 + λ)) = 488 nm.", "With an eighth of the points on the mesh for the Fermi surface, λ comes out within 1%, and the transition within 0.1 K. The full mesh's density of states is within 3% of the converged one. These numbers are from the run at 12, 37 and 100 Å. At q = (0.5, 0, 0.5) in the reciprocal axes of the cell that is given, where a distortion would double the primitive cell, the phonons are merely interpolated, so an instability there could be missed. The usual correction of the interpolated phonons, from a finer mesh of k-points, couldn't be had, so they are interpolated plainly, which can put λ a fifth or more off."]}, "run_times": {"this_property": ["r²SCAN single point, 2 runs (5 atoms): 7 s (75 k-points) and 16 s (864 k-points) on 4 vCPUs (Intel Xeon).", "r²SCAN relaxation (5 atoms, 400 k-points, 2 steps): 17 s on 4 vCPUs (Intel Xeon).", "r²SCAN DFPT electron–phonon coupling with its ground state, Boltzmann resistivity and Eliashberg equations (5 atoms, 432 k-points, 16-point q-mesh, 8,192-point fine k- and q-mesh): 29 min on 16 vCPUs (AMD EPYC).", "r²SCAN DFPT electron–phonon coupling with its ground state, Boltzmann resistivity and Eliashberg equations, completed despite an imaginary phonon, 2 runs (5 atoms): 24 min (256 k-points, 32-point q-mesh, 6,912-point fine k- and q-mesh) and 3.1 h (600 k-points, 75-point q-mesh, 16,200-point fine k- and q-mesh) on 60 vCPUs (Intel Xeon).", "Together these used 217 vCPU-hours."]}}